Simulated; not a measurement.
{"property": "hyperfine couplings of a paramagnetic defect, as ESR and ENDOR would see them", "host": "rock-salt MgO", "formula": "MgO", "defect": "Tc on a site of Mg", "symbol": "Tc_Mg", "charge": 3, "spin_S": "1", "method": "Every coupling is calculated by DFT, and not measured, in the plane-wave PAW program VASP 6.6.1 (a patched build), with the tensors as in Szász, Hornos, Marsman and Gali (Phys. Rev. B 88, 075202). Each is under its method's name: the screened hybrid HSE06; DD-PBE0, an unscreened hybrid with a share of 1/ε∞ = 0.333 of exact exchange (with ε∞ from r²SCAN in our DFT code); the meta-GGA r²SCAN; or the GGA PBEsol. With less exact exchange a trapped carrier tends to spread further. The cell has 160 sites, on r²SCAN's lattice from our DFT code, with the Γ point alone, a cutoff of 405 eV and the PAW files Mg_pv, O and Tc_sv_GW. The starting structure and the spin came from an earlier search over sites, shapes and spins, in r²SCAN and HSE06 in our DFT code. HSE06 relaxed it at that spin, aiming at forces under 0.05 eV/Å. Each method was then made self-consistent at that one structure and spin, from HSE06's orbitals. The contact term includes VASP's perturbative term for the core's polarisation at O and Tc, which VASP finds with a GGA's potential in every method. It leaves out the frozen core's polarisation at Mg. No zero-field splitting is given, since this method can't give one for spins on heavier atoms or on separate anions. The calculation is scalar-relativistic, with no spin–orbit coupling, and so has no g shift and no orbital term. It has no vibrations either. Nuclear spins, moments and abundances are from EasySpin's table, after Stone (IAEA INDC(NDS)-0658 and 0650).", "lab_check": "For transition-metal guests' own nuclei, the method missed its check against 28 measured couplings: HSE06's median error in a coupling's size was 39%, with 8 within 30%. DD-PBE0's was 39%, r²SCAN's 51% and PBEsol's 48%. Even the 16 d³ and d⁵ ions of V to Fe, which have little orbital moment, were all too small in size in HSE06, by 30 to 57%. The 5 d⁷ and d⁸ ions of Co, Ni and Cu, whose orbital term is left out, were all too large, by 15 to 216%. For nuclei other than transition-metal guests' own, the method passed its check against 73 measured couplings of 45 centres: HSE06's median error in a coupling's size was 7%, with 65 within 30%. DD-PBE0's was 7%, r²SCAN's 10% and PBEsol's 19%. HSE06's median error in 16 measured quadrupole couplings' sizes was 8%, and 58 of 71 centres had the point group of their source's model. Signs weren't checked, and many of the measured values were read from abstracts or from others' tables. Another 8 measured centres have no finished calculation.", "known_error": "In tests in HSE06 on a few centres, the largest coupling of the atom with the most spin changed by up to 7% in a cell twice as large (5 centres, in SiC, AlN, Si₃N₄ and HfO₂), by up to 3% with a higher cutoff and finer grids (9 centres), and by under 1% when relaxed further (10). In the first two of those tests, weaker couplings changed by up to 11% and 6%. All of those were at the Γ point. For five more centres in smaller cells of InGaZnO₄, In₂O₃ and ZnO, three of them at a mean-value point, the higher cutoff and finer grids changed none by over 4%. In narrower gaps the spin reaches further, and the errors are larger: for Se⁺ in Si, in PBEsol, 512 sites on a mesh changed the nearest Si's coupling by about 20%, and a weaker one by over a factor of two. Each PAW file was tested on a few small radicals or free ions, against all-electron X2C in PySCF in the same functional, with the coupling's operator by our own code. Each isotope below has VASP's error in a for the worst test with s-like spin, and for the worst with pure p or d spin, whose a comes from polarisation alone, where there was such a test. Those errors are percentages of the all-electron HSE06 value, and a positive one lies on the side away from zero. With p or d spin, much of r²SCAN's and PBEsol's difference from HSE06 in a is this error in the core's treatment, so b and the atoms' spins compare the functionals more fairly. The field gradients weren't tested in that way. Quadrupole couplings of B, Zn, Ga, Ge and In may be somewhat off. Searching 47 defects again, with three times the random moves, found a state that was over 0.1 eV lower at 5 of their 154 stable charges (3%), all in oxides.", "definitions": "Couplings are for H = S·A·I, with the state's whole spin S, and include the sign of the isotope's magnetic moment. The isotropic part a is the contact term. The axial part b is half of the dipolar principal value of largest size, so an axial tensor has a + 2b along its axis and a − b across it. At g = 2, 28.0 MHz splits a line by 1 mT. Vzz is the electric field gradient's principal value of largest size, and η is |Vxx − Vyy|/|Vzz|. In the methods other than HSE06, b and Vzz are from the principal values whose axes lie nearest to HSE06's. An atom's spin is the net spin, in electrons, of all the space that is nearer to it than to any other atom, so a vacancy's is shared among its neighbours. The parts by angular momentum are those within its PAW sphere, which misses much of a diffuse orbital and can take in some of a neighbour's. Places are in Å from the defect's middle. They and the axes are in the Cartesian frame of the primitive cell below. A small v is a vacancy.", "notes": ["Spin lies in the d shell of Tc. Except in high-spin d⁵ and octahedral d³, the missing orbital term can change its couplings by up to a factor of three, or even their sign."], "structure_in_HSE06": {"in_words": "One Tc lies on a 6-fold site of Mg, with 6 O at 1.93 to 2.01 Å.", "atoms_as_element_x_y_z_spin": ["Tc 0.00 0.00 0.00 1.55", "O 1.93 0.00 0.00 0.05", "O 0.00 1.93 0.00 0.05", "O 0.00 -1.94 0.00 0.05", "O -1.94 0.00 0.00 0.05", "O 0.00 0.00 2.01 0.10", "O 0.00 0.00 -2.01 0.10"]}, "spin_on_all_atoms_by_element": {"HSE06": {"Mg": 0.02, "O": 0.43, "Tc": 1.55}, "DD-PBE0": {"Mg": 0.01, "O": 0.41, "Tc": 1.58}, "r²SCAN": {"Mg": 0.03, "O": 0.45, "Tc": 1.52}, "PBEsol": {"Mg": 0.04, "O": 0.54, "Tc": 1.42}}, "isotopes": {"⁹⁹Tc": {"I": "9/2", "γ/2π_MHz/T": 9.629, "Q_barn": -0.129, "natural_abundance_percent": 0.0, "tests_on_radicals": {"with pure d spin": {"all_electron_a_in_HSE06_MHz": -621, "VASP's_error_percent": {"HSE06": 1, "r²SCAN": 2, "PBEsol": 0}}}}, "¹⁷O": {"I": "5/2", "γ/2π_MHz/T": -5.774, "Q_barn": -0.0256, "natural_abundance_percent": 0.038, "tests_on_radicals": {"with s-like spin": {"all_electron_a_in_HSE06_MHz": -275, "VASP's_error_percent": {"HSE06": 3, "r²SCAN": 15, "PBEsol": 6}}, "with pure p spin": {"all_electron_a_in_HSE06_MHz": -58.8, "VASP's_error_percent": {"HSE06": 5, "r²SCAN": 69, "PBEsol": 19}}, "VASP's_error_in_b_in_HSE06_percent": 2}}, "²⁵Mg": {"I": "5/2", "γ/2π_MHz/T": -2.608, "Q_barn": 0.199, "natural_abundance_percent": 10.0, "tests_on_radicals": {"with s-like spin": {"all_electron_a_in_HSE06_MHz": -177, "VASP's_error_percent": {"HSE06": 0, "r²SCAN": -6, "PBEsol": 0}}, "VASP's_error_in_b_in_HSE06_percent": 1}}}, "about_the_shells": "No symmetry was imposed on the runs. The approximate point group has those of the crystal's operations that keep the nearby atoms within 0.07 Å (0.2 Å in a flexible network, if its bonds match), and the main spins and their couplings within 15%, in HSE06 or on a mesh if one was run. Spins and tensors are averaged over it, since the supercell and its k-point often have less symmetry than the defect. Where they split like nuclei by more than that, the group found is too low. A shell is the nuclei of one element that lie about as far from the defect's middle and whose principal values match within about 5% of the largest, by symmetry or by chance. Its values are their mean, and its place, neighbours and axis are those of one of them. Only the defect's own atoms, those with the most spin and the most strongly coupled are given, and none that lies nearly as close to the defect's image in the next cell. The values are for one frozen structure, whose spin can be gathered on fewer atoms than ESR finds. A real centre that hops or tunnels between like distortions shows their average, and one on another of the host's sites may differ.", "approximate_point_group": "D4h", "shells": [{"nucleus": "⁹⁹Tc", "count": 1, "role": "the defect's own and the one with the most spin in HSE06", "place_Å": "0.00 0.00 0.00", "neighbours": "6 O at 1.93 to 2.01 Å", "spin_on_each_atom": {"HSE06": 1.55, "DD-PBE0": 1.579, "r²SCAN": 1.524, "PBEsol": 1.421}, "spin_in_its_sphere_in_HSE06": {"s": 0.007, "p": 0.005, "d": 1.505, "f": 0.001}, "isotropic_a_MHz": {"HSE06": -335, "DD-PBE0": -376, "r²SCAN": -328, "PBEsol": -231}, "core's_part_of_a_in_HSE06_MHz": -81.0, "axial_b_MHz": {"HSE06": 68.2, "DD-PBE0": 69.9, "r²SCAN": 60.7, "PBEsol": 63.1}, "principal_values_in_HSE06_MHz": [-404, -404, -199], "axis_of_b_in_HSE06": "0.00 0.00 1.00", "quadrupole_coupling_eQVzz/h_MHz": {"HSE06": 34.8, "DD-PBE0": 36.2, "r²SCAN": 30.3, "PBEsol": 30.3}, "η_in_HSE06": 0.0}, {"nucleus": "¹⁷O", "count": 4, "place_Å": "1.93 0.00 0.00", "from_the_nearest_atom_with_the_most_spin_Å": 1.93, "neighbours": "1 Tc at 1.93 Å and 5 Mg at 2.18 to 2.36 Å", "spin_on_each_atom": {"HSE06": 0.053, "DD-PBE0": 0.05, "r²SCAN": 0.055, "PBEsol": 0.067}, "spin_in_its_sphere_in_HSE06": {"p": 0.03}, "isotropic_a_MHz": {"HSE06": -1.51, "DD-PBE0": -1.77, "r²SCAN": -3.68, "PBEsol": -0.26}, "core's_part_of_a_in_HSE06_MHz": 2.78, "axial_b_MHz": {"HSE06": -6.54, "DD-PBE0": -6.5, "r²SCAN": -6.46, "PBEsol": -6.44}, "principal_values_in_HSE06_MHz": [-14.6, 6.56, 3.5], "axis_of_b_in_HSE06": "0.00 0.00 1.00", "quadrupole_coupling_eQVzz/h_MHz": {"HSE06": 2.53, "DD-PBE0": 2.59, "r²SCAN": 2.49, "PBEsol": 2.26}, "η_in_HSE06": 0.56}, {"nucleus": "¹⁷O", "count": 2, "place_Å": "0.00 0.00 -2.01", "from_the_nearest_atom_with_the_most_spin_Å": 2.01, "neighbours": "1 Tc at 2.01 Å and 5 Mg at 2.16 to 2.28 Å", "spin_on_each_atom": {"HSE06": 0.104, "DD-PBE0": 0.1, "r²SCAN": 0.113, "PBEsol": 0.122}, "spin_in_its_sphere_in_HSE06": {"s": 0.001, "p": 0.071}, "isotropic_a_MHz": {"HSE06": -3.2, "DD-PBE0": -3.76, "r²SCAN": -7.25, "PBEsol": -1.05}, "core's_part_of_a_in_HSE06_MHz": 6.22, "axial_b_MHz": {"HSE06": 4.8, "DD-PBE0": 4.74, "r²SCAN": 4.45, "PBEsol": 4.87}, "principal_values_in_HSE06_MHz": [-8.0, -8.0, 6.4], "axis_of_b_in_HSE06": "0.00 0.00 1.00", "quadrupole_coupling_eQVzz/h_MHz": {"HSE06": -3.46, "DD-PBE0": -3.56, "r²SCAN": -3.26, "PBEsol": -3.0}, "η_in_HSE06": 0.0}, {"nucleus": "²⁵Mg", "count": 8, "place_Å": "2.15 0.00 -2.17", "from_the_nearest_atom_with_the_most_spin_Å": 3.06, "neighbours": "6 O at 2.03 to 2.18 Å", "spin_on_each_atom": {"HSE06": 0.003, "DD-PBE0": 0.002, "r²SCAN": 0.004, "PBEsol": 0.005}, "spin_in_its_sphere_in_HSE06": {"s": 0.001}, "isotropic_a_MHz": {"HSE06": -1.03, "DD-PBE0": -0.94, "r²SCAN": -1.15, "PBEsol": -1.44}, "axial_b_MHz": {"HSE06": -0.21, "DD-PBE0": -0.2, "r²SCAN": -0.21, "PBEsol": -0.23}, "principal_values_in_HSE06_MHz": [-1.45, -0.82, -0.81], "axis_of_b_in_HSE06": "0.71 0.00 -0.70", "quadrupole_coupling_eQVzz/h_MHz": {"HSE06": -2.85, "DD-PBE0": -2.87, "r²SCAN": -2.85, "PBEsol": -2.65}, "η_in_HSE06": 0.55}, {"nucleus": "¹⁷O", "count": 8, "place_Å": "2.08 -2.08 2.07", "from_the_nearest_atom_with_the_most_spin_Å": 3.6, "neighbours": "6 Mg at 2.08 to 2.14 Å", "spin_on_each_atom": {"HSE06": 0.0, "DD-PBE0": 0.0, "r²SCAN": -0.001, "PBEsol": 0.001}, "isotropic_a_MHz": {"HSE06": -0.24, "DD-PBE0": -0.16, "r²SCAN": -0.26, "PBEsol": -0.52}, "core's_part_of_a_in_HSE06_MHz": -0.01, "axial_b_MHz": {"HSE06": 0.2, "DD-PBE0": 0.18, "r²SCAN": 0.25, "PBEsol": 0.26}, "principal_values_in_HSE06_MHz": [-0.64, -0.24, 0.17], "quadrupole_coupling_eQVzz/h_MHz": {"HSE06": -0.17, "DD-PBE0": -0.16, "r²SCAN": -0.2, "PBEsol": -0.21}, "η_in_HSE06": 0.23}, {"nucleus": "¹⁷O", "count": 8, "place_Å": "4.19 0.00 -2.08", "from_the_nearest_atom_with_the_most_spin_Å": 4.67, "neighbours": "6 Mg at 2.04 to 2.14 Å", "spin_on_each_atom": {"HSE06": 0.001, "DD-PBE0": 0.001, "r²SCAN": 0.001, "PBEsol": 0.002}, "spin_in_its_sphere_in_HSE06": {"p": 0.001}, "isotropic_a_MHz": {"HSE06": -0.18, "DD-PBE0": -0.18, "r²SCAN": -0.26, "PBEsol": -0.22}, "core's_part_of_a_in_HSE06_MHz": 0.08, "axial_b_MHz": {"HSE06": -0.19, "DD-PBE0": -0.18, "r²SCAN": -0.21, "PBEsol": -0.23}, "principal_values_in_HSE06_MHz": [-0.57, 0.01, 0.0], "axis_of_b_in_HSE06": "0.86 0.00 -0.52", "quadrupole_coupling_eQVzz/h_MHz": {"HSE06": -0.29, "DD-PBE0": -0.29, "r²SCAN": -0.29, "PBEsol": -0.29}, "η_in_HSE06": 0.66}], "agreement_between_methods": {"about": "Each is against HSE06. The overlap is 1 − Σ|s − s′|/Σ(|s| + |s′|) over all atoms, and is 1 where their spins are the same. The counts and the mean are over the shells above that have a principal value of 5 MHz or more in HSE06, and the mean is of the changes' sizes, in the principal value whose axis lies nearest to that of HSE06's largest.", "DD-PBE0": {"overlap_of_the_atoms'_spins": 0.98, "shells_with_the_same_sign_of_a": "3 of 3", "same_strongest_shell": true, "mean_change_in_the_largest_principal_value_percent": 6}, "r²SCAN": {"overlap_of_the_atoms'_spins": 0.98, "shells_with_the_same_sign_of_a": "3 of 3", "same_strongest_shell": true, "mean_change_in_the_largest_principal_value_percent": 21}, "PBEsol": {"overlap_of_the_atoms'_spins": 0.93, "shells_with_the_same_sign_of_a": "3 of 3", "same_strongest_shell": true, "mean_change_in_the_largest_principal_value_percent": 21}}, "host_crystal": {"space_group": "Fm-3m", "primitive_cell_Å": ["2.1019 -2.1019 0.0000", "-2.1019 0.0000 -2.1019", "2.1019 2.1019 0.0000"], "supercell_matrix": [[1, 4, 5], [-1, -2, 3], [3, -2, -1]], "nearest_image_Å": 12.6}, "run_times": ["a rough start in PBEsol or PBEsol+U, an HSE06 relaxation, and the couplings in HSE06 and then in the three other methods, in VASP (160 atoms): 5,765 s on 16 vCPUs (Intel Xeon)."]}